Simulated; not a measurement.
{"material": "amorphous SiO₂/largely crystalline HfO₂ with an oxide layer of 50% Be and 50% Ge", "family": "dipole layers between amorphous silica and largely crystalline hafnia", "design": {"dopant": "Be", "codopant": "Ge", "share": 50}, "added_cations_1e14_per_cm2": {"Be": 3.63, "Ge": 3.63}, "method": "Learned potentials made this structure. NEP89 quenched the two films, and PET-MAD relaxed them, and then, with every mass set to 25 u, melted the middle of the stack at 5000 K, held it at 3200 K for 4.5 ps, cooled it to 1400 K in 9 ps and then to 100 K, and relaxed it. r²SCAN at 500 eV (PAW, Γ point, dipole correction) then relaxed it for up to 12 steps, towards 0.12 eV/Å. Atoms tagged 0 stayed where the potentials put them, and those tagged 2 moved as one body. The undoped stacks' and crystalline oxides' values were calculated beforehand in the DFT code, with the same PAW files. A threshold shift is the vacuum step of a blank, which is the same stack with a layer of HfO₂, less this stack's.", "check_against_measurements": "This method missed its check: for six elements, differences between mean shifts were 0.32 V off, where 0.25 was allowed and predicting no change gives 0.44. That supports a large change's direction, and not its size. The other quantities are unchecked. No measured shift was compared for Be. No measured shift was compared for Ge.", "limits": "There is no silicon channel, gate metal or fixed charge, and the layer was put at the interface by hand. The potentials have no explicit long-range electrostatics. PET-MAD's energies favour large dipoles more than r²SCAN's do, so it probably exaggerates differences between layers. The slab's free faces can set its gap. The melt's height is fixed by an assumed volume for each oxide, which the added thickness mostly repeats.", "note": "This is one small glass. Its step scatters from glass to glass by 0.6 to 1.2 V, depending on the layer, so only the mean of many is a prediction. A state's shares are as the DFT code divides it among the atoms, and another division would give other shares.", "zero_of_the_shifts": "The blank only adds HfO₂ to HfO₂, which should shift nothing, yet its vacuum step lies 0.26 ± 0.05 V from that of the stack with no layer, for an unknown cause. So the zero of these shifts is unsure by about that much, and those from the blank were mostly more negative than the measured ones.", "threshold_shift_of_all_cells_V": {"mean": 0.158, "standard_error": 0.072, "cells": 126, "mean_from_the_stack_with_no_layer": 0.423}, "r2SCAN": {"vacuum_step_hafnia_less_silica_eV": -2.387, "slab_gap_eV": 3.323, "highest_filled_state_shares": {"Si": 0.02, "O": 0.94, "Hf": 0.0, "Be": 0.04, "Ge": 0.0}, "lowest_empty_state_shares": {"Si": 0.0, "O": 0.52, "Hf": 0.26, "Be": 0.0, "Ge": 0.22}, "threshold_shift_V": 0.843, "largest_force_left_eV_per_angstrom": 0.085, "dopants": {"Be": {"effective_coordination_number": 2.73, "oxygen_bond_angstrom": 1.522, "share_of_its_oxygens_on_Si": 0.78, "share_of_its_oxygens_on_Hf": 0.22}, "Ge": {"effective_coordination_number": 4.09, "oxygen_bond_angstrom": 1.772, "share_of_its_oxygens_on_Si": 0.2, "share_of_its_oxygens_on_Hf": 0.67}}, "Si_O_Si_bridges": 39, "oxygens_on_one_Si": 18, "O_O_bonds": 0}, "structure_from_the_learned_potentials": {"cell_angstrom": [10.5, 10.5, 28.0], "elements": "Si O Si Si Si O O O O Si O O Si O O O O O Si O O Si O O Si Si O Si O Si O O O O Si O O Si O Si O O O Si Si O Si Si Si O Si O O O Si O O O O O O O O Si O O O O O Si O O Hf O Hf O O O O O O Hf O O O Hf Hf O Hf O O Hf Hf Hf O O Hf O Hf O O Hf Hf Hf O Hf O O O Hf O O Hf Hf Hf O O O O O O Hf O O Hf O O O O O O O O O O Hf O O Hf Hf O O O O O Be O O O Be Ge O Be Ge O O Ge O O Ge Be O O O", "tags": "00001001110001000001110011011001110110111000011011000011100110111100100022121212221221212222211121112112212222112212212112211122222111111211111111111111111111111111", "positions_angstrom": [[8.664, 9.329, 6.05], [10.185, 8.838, 5.989], [7.684, 6.596, 5.903], [7.259, 2.282, 8.329], [7.949, 8.765, 11.474], [2.057, 10.131, 5.971], [5.978, 1.662, 7.535], [10.386, 5.879, 12.027], [3.983, 7.647, 11.611], [2.733, 2.341, 8.948], [9.453, 3.037, 5.056], [3.985, 9.291, 7.446], [4.941, 5.082, 6.076], [10.124, 10.175, 9.535], [10.035, 4.465, 7.305], [1.264, 8.725, 8.034], [8.048, 9.364, 7.57], [1.68, 3.224, 8.102], [7.469, 8.053, 8.369], [9.583, 4.154, 14.21], [3.521, 7.299, 9.134], [9.067, 10.142, 15.334], [6.226, 5.941, 5.56], [8.746, 0.332, 5.439], [5.176, 4.355, 9.023], [3.692, 6.453, 10.518], [8.416, 2.32, 7.213], [9.17, 0.714, 10.38], [4.099, 3.17, 9.164], [5.539, 1.998, 5.989], [4.389, 0.881, 5.719], [5.445, 1.722, 15.463], [0.266, 7.528, 10.031], [8.025, 1.496, 9.514], [3.386, 0.126, 6.76], [2.148, 1.972, 10.399], [0.299, 4.895, 9.674], [2.026, 5.938, 5.923], [9.063, 8.129, 12.379], [4.715, 5.633, 15.418], [6.664, 3.686, 8.963], [6.88, 1.986, 5.066], [7.811, 8.13, 5.301], [4.512, 8.522, 8.747], [0.859, 4.606, 8.219], [10.144, 1.765, 11.163], [1.156, 2.091, 11.687], [1.22, 8.806, 6.413], [0.666, 6.106, 10.653], [4.878, 5.366, 10.294], [9.922, 4.499, 5.676], [8.8, 5.603, 5.281], [1.813, 5.718, 7.524], [5.887, 7.891, 8.228], [5.163, 2.82, 14.291], [2.264, 5.869, 10.949], [6.504, 8.557, 12.11], [4.932, 5.23, 7.679], [3.539, 5.602, 5.458], [1.943, 9.427, 10.541], [1.582, 0.929, 12.786], [0.9, 5.006, 5.16], [4.657, 9.387, 10.145], [0.768, 9.009, 9.547], [7.891, 8.151, 9.915], [6.655, 3.222, 13.833], [4.967, 3.49, 5.765], [1.839, 7.519, 5.67], [4.394, 4.184, 14.752], [8.409, 1.913, 5.642], [7.998, 6.759, 7.517], [3.024, 1.074, 8.004], [6.178, 5.138, 21.418], [7.29, 3.388, 21.128], [1.957, 4.974, 17.353], [10.012, 10.386, 20.93], [0.644, 3.289, 17.225], [7.621, 1.639, 22.942], [3.537, 9.614, 13.532], [4.812, 1.636, 22.894], [10.01, 3.381, 20.926], [3.514, 10.386, 22.517], [6.155, 7.402, 18.102], [2.042, 10.385, 21.125], [7.292, 10.39, 21.128], [4.395, 6.746, 18.788], [0.927, 1.635, 21.407], [8.635, 1.68, 18.78], [0.928, 8.636, 21.41], [2.37, 8.637, 22.94], [2.369, 1.638, 22.933], [8.766, 3.386, 22.515], [0.928, 5.134, 21.408], [1.902, 1.65, 17.392], [7.79, 9.134, 15.282], [0.493, 7.031, 14.041], [6.179, 8.64, 21.416], [1.162, 10.19, 17.472], [9.808, 6.883, 18.804], [6.53, 0.152, 17.512], [4.762, 10.388, 20.934], [7.215, 5.304, 17.573], [0.774, 4.932, 13.738], [8.766, 10.388, 22.517], [7.623, 5.137, 22.944], [8.255, 3.072, 14.996], [10.064, 1.637, 22.886], [4.813, 5.137, 22.893], [2.041, 6.886, 21.126], [6.176, 1.639, 21.417], [5.843, 1.813, 19.437], [6.282, 5.624, 15.816], [3.515, 6.885, 22.518], [3.512, 3.386, 22.517], [9.999, 10.308, 18.809], [10.009, 6.885, 20.926], [4.812, 8.635, 22.89], [0.669, 8.599, 19.264], [2.369, 5.136, 22.939], [10.439, 9.549, 14.819], [3.282, 5.103, 19.119], [8.768, 6.886, 22.518], [7.622, 8.642, 22.944], [0.681, 1.618, 19.176], [4.573, 3.429, 18.839], [8.532, 3.798, 16.908], [4.761, 6.886, 20.933], [10.064, 5.134, 22.883], [4.761, 3.386, 20.934], [2.041, 3.388, 21.122], [10.064, 8.631, 22.886], [0.907, 6.953, 17.417], [3.3, 8.343, 18.379], [2.165, 8.404, 15.693], [8.62, 5.16, 19.103], [7.509, 8.665, 17.2], [0.62, 5.088, 19.14], [7.29, 6.889, 21.133], [4.68, 0.393, 16.626], [9.796, 3.493, 18.719], [8.55, 6.864, 17.156], [3.164, 3.295, 17.386], [3.634, 1.036, 18.177], [1.78, 4.942, 15.407], [4.857, 9.044, 15.977], [3.27, 8.979, 10.921], [6.209, 3.194, 17.486], [8.634, 8.694, 18.978], [8.285, 10.357, 11.401], [10.03, 7.179, 12.847], [7.01, 1.731, 18.167], [1.317, 3.488, 12.464], [5.27, 8.534, 11.393], [2.971, 0.801, 13.784], [8.8, 1.202, 14.947], [3.904, 5.944, 16.836], [1.778, 8.511, 17.579], [5.844, 5.068, 19.175], [2.806, 0.927, 15.57], [3.73, 8.404, 14.821], [0.756, 8.293, 14.827], [4.227, 6.804, 14.368], [4.154, 2.007, 13.28], [9.113, 10.17, 17.016]]}, "structure_after_r2SCAN": {"cell_angstrom": [10.5, 10.5, 28.0], "elements": "Si O Si Si Si O O O O Si O O Si O O O O O Si O O Si O O Si Si O Si O Si O O O O Si O O Si O Si O O O Si Si O Si Si Si O Si O O O Si O O O O O O O O Si O O O O O Si O O Hf O Hf O O O O O O Hf O O O Hf Hf O Hf O O Hf Hf Hf O O Hf O Hf O O Hf Hf Hf O Hf O O O Hf O O Hf Hf Hf O O O O O O Hf O O Hf O O O O O O O O O O Hf O O Hf Hf O O O O O Be O O O Be Ge O Be Ge O O Ge O O Ge Be O O O", "tags": "00001001110001000001110011011001110110111000011011000011100110111100100022121212221221212222211121112112212222112212212112211122222111111211111111111111111111111111", "positions_angstrom": [[8.664, 9.329, 6.05], [10.185, 8.838, 5.989], [7.684, 6.596, 5.903], [7.259, 2.282, 8.329], [7.931, 8.727, 11.477], [2.057, 10.131, 5.971], [5.978, 1.662, 7.535], [10.38, 5.8, 12.029], [3.982, 7.616, 11.615], [2.724, 2.332, 8.954], [9.453, 3.037, 5.056], [3.985, 9.291, 7.446], [4.941, 5.082, 6.076], [10.098, 10.128, 9.525], [10.035, 4.465, 7.305], [1.264, 8.725, 8.034], [8.048, 9.364, 7.57], [1.68, 3.224, 8.102], [7.469, 8.053, 8.369], [9.388, 3.835, 14.184], [3.513, 7.307, 9.155], [8.859, 9.842, 15.396], [6.226, 5.941, 5.56], [8.746, 0.332, 5.439], [5.171, 4.342, 9.015], [3.692, 6.426, 10.52], [8.416, 2.32, 7.213], [9.142, 0.669, 10.358], [4.086, 3.166, 9.179], [5.539, 1.998, 5.989], [4.389, 0.881, 5.719], [5.223, 1.396, 15.528], [0.267, 7.499, 10.05], [7.99, 1.446, 9.504], [3.386, 0.126, 6.76], [2.143, 1.933, 10.409], [0.299, 4.872, 9.677], [2.026, 5.938, 5.923], [9.011, 8.033, 12.382], [4.491, 5.289, 15.464], [6.663, 3.679, 8.968], [6.88, 1.986, 5.066], [7.811, 8.13, 5.301], [4.512, 8.522, 8.747], [0.859, 4.606, 8.219], [10.113, 1.74, 11.112], [1.119, 1.993, 11.674], [1.22, 8.806, 6.413], [0.667, 6.073, 10.661], [4.884, 5.354, 10.29], [9.922, 4.499, 5.676], [8.8, 5.603, 5.281], [1.813, 5.718, 7.524], [5.887, 7.891, 8.228], [4.962, 2.488, 14.341], [2.265, 5.842, 10.948], [6.48, 8.56, 12.116], [4.932, 5.23, 7.679], [3.539, 5.602, 5.458], [1.924, 9.406, 10.547], [1.419, 0.782, 12.776], [0.9, 5.006, 5.16], [4.643, 9.376, 10.151], [0.755, 8.981, 9.546], [7.883, 8.132, 9.918], [6.446, 2.906, 13.882], [4.967, 3.49, 5.765], [1.839, 7.519, 5.67], [4.17, 3.841, 14.802], [8.409, 1.913, 5.642], [7.998, 6.759, 7.517], [3.024, 1.074, 8.004], [5.901, 4.769, 21.48], [7.012, 3.019, 21.19], [1.71, 4.622, 17.383], [9.734, 10.017, 20.992], [0.409, 2.931, 17.27], [7.343, 1.27, 23.004], [3.261, 9.308, 13.62], [4.534, 1.267, 22.956], [9.733, 3.012, 20.988], [3.236, 10.016, 22.579], [5.934, 7.019, 18.142], [1.764, 10.016, 21.187], [7.014, 10.021, 21.19], [4.164, 6.363, 18.839], [0.649, 1.266, 21.469], [8.391, 1.329, 18.837], [0.651, 8.266, 21.471], [2.092, 8.268, 23.001], [2.091, 1.269, 22.995], [8.488, 3.017, 22.577], [0.65, 4.765, 21.47], [1.673, 1.309, 17.444], [7.608, 8.797, 15.327], [0.23, 6.796, 14.172], [5.901, 8.271, 21.478], [0.958, 9.841, 17.576], [9.565, 6.523, 18.858], [6.296, -0.21, 17.57], [4.485, 10.019, 20.996], [6.972, 4.962, 17.633], [0.549, 4.723, 13.768], [8.488, 10.019, 22.578], [7.345, 4.768, 23.006], [8.056, 2.786, 15.022], [9.786, 1.268, 22.948], [4.535, 4.768, 22.954], [1.763, 6.516, 21.188], [5.898, 1.27, 21.479], [5.61, 1.445, 19.499], [6.062, 5.279, 15.859], [3.237, 6.516, 22.58], [3.234, 3.016, 22.579], [9.76, 9.958, 18.868], [9.731, 6.516, 20.988], [4.534, 8.266, 22.951], [0.422, 8.238, 19.334], [2.092, 4.766, 23.0], [10.274, 9.337, 14.9], [3.034, 4.741, 19.174], [8.49, 6.517, 22.579], [7.344, 8.273, 23.005], [0.429, 1.276, 19.239], [4.317, 3.047, 18.888], [8.313, 3.472, 16.947], [4.483, 6.517, 20.995], [9.786, 4.765, 22.945], [4.483, 3.017, 20.996], [1.764, 3.018, 21.183], [9.786, 8.262, 22.947], [0.69, 6.606, 17.501], [3.081, 7.978, 18.464], [1.949, 8.085, 15.79], [8.364, 4.806, 19.163], [7.293, 8.292, 17.233], [0.363, 4.725, 19.198], [7.013, 6.52, 21.195], [4.453, 0.066, 16.674], [9.55, 3.141, 18.762], [8.338, 6.506, 17.201], [2.921, 2.961, 17.42], [3.423, 0.745, 18.232], [1.532, 4.657, 15.45], [4.644, 8.719, 16.026], [3.248, 8.918, 10.869], [5.981, 2.843, 17.559], [8.388, 8.338, 19.027], [8.302, 10.312, 11.421], [9.919, 7.037, 12.88], [6.769, 1.369, 18.221], [1.262, 3.363, 12.508], [5.251, 8.525, 11.392], [2.746, 0.509, 13.828], [8.551, 0.906, 15.06], [3.687, 5.574, 16.889], [1.561, 8.16, 17.671], [5.588, 4.698, 19.232], [2.573, 0.618, 15.624], [3.498, 8.084, 14.884], [0.554, 8.057, 14.919], [4.004, 6.482, 14.428], [3.986, 1.653, 13.324], [8.898, 9.813, 17.078]]}, "run_times": ["melt and quench of 2 cells with the learned potential PET-MAD, 64 runs (164 atoms): 3,076 to 6,267 s each on 4 vCPUs (AMD EPYC).", "r²SCAN relaxation, 128 runs (164 atoms): 103 to 547 s each on 16 vCPUs (AMD EPYC, Intel Xeon).", "HSE06 single point, 4 runs (164 atoms): 415 to 1,285 s each on 16 vCPUs (AMD EPYC, Intel Xeon)."]}